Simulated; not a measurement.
{"material": "amorphous Al₆₅Ca₁₉P₁₆ oxide", "family": "silicate glasses and oxynitrides", "design": {"base": "Al", "second": "Ca", "second_percent": 19, "third": "P", "third_percent": 16, "fourth": null, "fourth_percent": 0, "nitrogen": 0}, "nominal_atomic_percent": {"Al": 25.34, "Ca": 7.41, "O": 61.01, "P": 6.24}, "method": "One cell of this glass, which learned potentials quenched from the melt and DFT then relaxed. One cell's values scatter about the glass's. Springs kept the hot anions from pairing. So fast a quench leaves more disorder than a real glass has, and the composition may really crystallise or unmix. VASP then calculated the cells in r²SCAN+rVV10 at one k-point, without spin. A cell counts as relaxed if no force is over 0.15 eV/Å. A learned potential proposes how the ions follow a strain or a field, and directions in which it slides are pinned. That can leave one cell's modulus a fifth too high. The moduli are Voigt's averages, an upper bound. Neighbours are counted within 1.32 times the cation's usual distance to its three nearest anions, and their means are over the cations. The mean bond length averages each kind of bond's median. The formation energy is from the elements' crystals and molecules, whose runs had their own cutoff and k-meshes, with no correction. The electrons' responses are plain r²SCAN's. The spectrum is of independent electrons on a finer mesh, with the empty bands raised by HSE06's shift. Tauc's line is fitted where α is 30,000 to 200,000 per cm, and no gap is given where it ends well below the cells' lowest transitions. The index is at 633 nm, from ε∞ in a finite field, with that spectrum's dispersion.", "check_against_measurements": {"summary": "Against measurements on dense films and bulk glasses of oxides and oxynitrides, this method's mean error, and its root-mean-square error in a change, were: density 1% low and 5% (45 cases); Young's modulus 18% low and 21% (29 cases); index 1% high and 3% (34 cases); dielectric constant κ 3% low and 37% (76 cases); Tauc gap 13% low and 23% (31 cases, and 1 with no value). Over amorphous materials of all sorts, they were 1% high and 2% for 50 bond lengths, and 1% high and 13% for 53 coordination numbers. No formation energy or thermal conductivity was compared.", "properties": {"density": {"bar": "met", "least_change_taken_as_resolved": "12%"}, "Young's modulus": {"bar": "missed, with an error in a change of 21% (23% among films), against a bar of 11% and 64% for predicting no change", "least_change_taken_as_resolved": "26%"}, "refractive index": {"bar": "missed, with an error in a change of 4.1% among films, against a bar of 3.5% and 19% for predicting no change", "least_change_taken_as_resolved": "7%"}, "dielectric constant κ": {"bar": "missed, with an error in a change of 37% (45% among films), against a bar of 15% and 90% for predicting no change", "least_change_taken_as_resolved": "57%"}, "Tauc gap": {"bar": "missed, with an error in a change of 23%, against a bar of 9% and 39% for predicting no change", "least_change_taken_as_resolved": "26%"}, "mean bond length": {"bar": "missed, with an error in a change of 2.7% among films, against a bar of 2% and 22% for predicting no change", "least_change_taken_as_resolved": "4%"}, "mean coordination number": {"bar": "missed, with an error in a change of 13% (15% among films), against a bar of 10% and 69% for predicting no change", "least_change_taken_as_resolved": "17%"}}}, "atoms_in_the_cell": {"Al": 25, "Ca": 7, "O": 62, "P": 7}, "density_g_per_cm3": 2.838, "youngs_modulus_gpa": 92.092, "mean_coordination": 4.667, "mean_bond_length_angstrom": 1.907, "formation_energy_ev_per_atom": -3.098, "static_dielectric_constant": 7.134, "refractive_index": 1.613, "tauc_gap_ev": 6.154, "bulk_modulus_gpa": 69.022, "shear_modulus_gpa": 36.04, "electronic_dielectric_constant": 2.564, "hse06_gap_between_levels_at_gamma_ev": 5.537, "failures": [], "structure_from_the_learned_potential": {"cubic_cell_side_angstrom": 10.799, "positions_angstrom": {"Al": [[5.743, 7.936, 9.483], [9.296, 0.136, 6.605], [7.755, 2.291, 5.912], [6.444, 4.02, 9.369], [1.385, 0.674, 5.237], [8.523, 6.059, 9.514], [6.143, 10.02, 1.383], [7.747, 1.254, 3.561], [3.038, 7.371, 4.771], [2.997, 9.876, 2.918], [7.624, 5.322, 6.932], [0.801, 0.568, 2.626], [4.355, 5.208, 3.339], [2.479, 0.152, 10.667], [9.707, 3.517, 10.101], [5.637, 9.952, 4.214], [6.177, 6.253, 0.699], [2.043, 4.022, 8.995], [4.093, 4.403, 0.85], [0.588, 8.876, 5.146], [4.155, 7.917, 1.633], [6.012, 7.13, 4.818], [9.023, 6.741, 1.575], [8.631, 7.854, 6.641], [6.717, 10.417, 7.377]], "Ca": [[7.896, 4.622, 3.788], [3.974, 9.419, 7.027], [4.224, 5.174, 6.616], [0.703, 6.459, 7.178], [1.442, 3.79, 4.292], [1.012, 5.856, 0.342], [4.477, 1.985, 4.027]], "O": [[3.093, 5.603, 4.475], [0.145, 1.959, 1.693], [7.452, 6.08, 1.806], [6.508, 0.152, 2.958], [9.626, 6.337, 10.773], [2.76, 4.397, 10.587], [5.925, 2.399, 9.629], [2.688, 2.487, 8.3], [1.01, 0.835, 9.971], [8.414, 2.117, 2.173], [4.028, 10.644, 4.085], [2.765, 0.638, 6.501], [7.758, 1.163, 7.272], [9.904, 10.183, 10.683], [9.916, 8.283, 1.5], [0.987, 5.491, 2.605], [3.879, 1.177, 10.397], [9.978, 3.466, 3.496], [5.838, 10.315, 5.876], [2.071, 8.232, 5.966], [4.024, 7.505, 9.051], [8.831, 6.419, 7.83], [9.661, 3.929, 1.034], [0.706, 7.67, 3.766], [4.073, 3.688, 2.477], [8.225, 3.966, 6.074], [9.914, 10.568, 2.417], [6.13, 0.153, 10.669], [8.248, 9.523, 6.851], [9.505, 6.265, 3.217], [3.26, 8.095, 3.171], [5.212, 0.44, 8.335], [4.531, 6.087, 1.758], [6.177, 8.936, 8.223], [1.424, 10.071, 3.932], [4.403, 9.718, 1.68], [10.194, 7.923, 6.018], [0.063, 10.498, 5.866], [8.222, 4.28, 9.484], [2.027, 10.66, 1.542], [2.378, 5.101, 7.696], [6.92, 6.651, 9.827], [5.797, 5.447, 4.268], [0.267, 5.536, 5.04], [2.782, 7.628, 0.468], [7.877, 9.573, 1.211], [3.607, 2.961, 5.957], [9.486, 1.788, 10.019], [1.463, 7.375, 9.228], [6.712, 2.441, 4.449], [5.611, 8.007, 0.497], [10.093, 0.111, 8.295], [5.611, 4.678, 10.797], [6.182, 4.803, 7.811], [1.171, 2.369, 6.233], [2.774, 9.534, 9.614], [7.416, 6.781, 5.851], [4.556, 7.438, 5.754], [0.338, 4.199, 9.424], [8.781, 1.073, 5.006], [1.679, 1.649, 3.782], [6.102, 8.374, 3.628]], "P": [[9.379, 9.68, 1.306], [10.338, 0.573, 9.692], [9.79, 2.85, 2.13], [2.724, 7.993, 9.764], [5.273, 1.026, 9.741], [0.194, 6.242, 3.69], [2.595, 2.165, 6.816]]}}, "structure_relaxed_by_dft": {"cubic_cell_side_angstrom": 10.818, "positions_angstrom": {"Al": [[5.755, 7.921, 9.49], [9.311, 0.123, 6.617], [7.775, 2.299, 5.949], [6.451, 4.046, 9.38], [1.386, 0.672, 5.239], [8.554, 6.066, 9.533], [6.153, 10.137, 1.401], [7.755, 1.275, 3.593], [3.052, 7.384, 4.771], [3.011, 9.887, 2.917], [7.648, 5.334, 6.954], [0.811, 0.56, 2.623], [4.368, 5.213, 3.349], [2.472, 0.138, 10.672], [9.719, 3.515, 10.112], [5.651, 9.971, 4.241], [6.19, 6.257, 0.702], [2.048, 4.024, 9.013], [4.103, 4.413, 0.855], [0.592, 8.893, 5.152], [4.168, 7.921, 1.617], [6.038, 7.143, 4.844], [9.037, 6.734, 1.579], [8.656, 7.863, 6.654], [6.728, 10.433, 7.4]], "Ca": [[7.924, 4.656, 3.819], [3.981, 9.444, 7.036], [4.229, 5.183, 6.627], [0.724, 6.471, 7.183], [1.429, 3.791, 4.282], [1.03, 5.867, 0.331], [4.5, 1.981, 4.049]], "O": [[3.099, 5.615, 4.481], [0.146, 1.956, 1.703], [7.464, 6.077, 1.817], [6.497, 0.191, 2.994], [9.654, 6.317, 10.802], [2.773, 4.405, 10.6], [5.864, 2.442, 9.602], [2.67, 2.485, 8.309], [0.994, 0.799, 9.986], [8.436, 2.079, 2.185], [4.036, 10.651, 4.091], [2.764, 0.645, 6.507], [7.775, 1.153, 7.296], [9.887, 10.2, 10.694], [9.866, 8.3, 1.482], [0.985, 5.516, 2.596], [3.864, 1.169, 10.4], [9.982, 3.469, 3.488], [5.837, 10.356, 5.901], [2.082, 8.245, 5.961], [4.028, 7.512, 9.053], [8.851, 6.435, 7.848], [9.652, 3.898, 1.028], [0.703, 7.691, 3.769], [4.091, 3.69, 2.485], [8.255, 3.971, 6.111], [9.954, 10.57, 2.405], [6.137, 0.242, 10.71], [8.255, 9.531, 6.849], [9.531, 6.279, 3.222], [3.28, 8.105, 3.166], [5.218, 0.433, 8.362], [4.539, 6.086, 1.77], [6.192, 8.956, 8.256], [1.438, 10.087, 3.934], [4.439, 9.724, 1.682], [10.223, 7.938, 6.036], [0.06, 10.516, 5.865], [8.234, 4.285, 9.492], [2.044, 10.67, 1.539], [2.387, 5.102, 7.71], [6.952, 6.652, 9.847], [5.807, 5.462, 4.284], [0.28, 5.552, 5.034], [2.792, 7.637, 0.459], [7.865, 9.655, 1.227], [3.614, 2.963, 5.977], [9.512, 1.784, 10.017], [1.477, 7.384, 9.237], [6.738, 2.47, 4.48], [5.589, 7.972, 0.468], [10.099, 0.079, 8.309], [5.623, 4.691, 0.001], [6.193, 4.831, 7.819], [1.172, 2.374, 6.235], [2.78, 9.539, 9.63], [7.444, 6.783, 5.866], [4.568, 7.456, 5.761], [0.342, 4.193, 9.445], [8.79, 1.073, 5.029], [1.678, 1.648, 3.783], [6.162, 8.403, 3.679]], "P": [[9.368, 9.709, 1.304], [10.342, 0.556, 9.699], [9.797, 2.834, 2.129], [2.736, 8.0, 9.773], [5.262, 1.055, 9.749], [0.201, 6.263, 3.689], [2.591, 2.171, 6.825]]}}, "run_times": ["melt and quench on the learned potential PET-MAD-S 1.6 (with VASP's single points, to correct its pressure), 6 runs (100 to 102 atoms): 4,630 to 6,630 s each on 4 vCPUs (AMD EPYC, Intel Xeon).", "r²SCAN+rVV10 relaxation in VASP, 6 runs (100 to 102 atoms): 200 to 934 s each on 16 vCPUs (AMD EPYC, Intel Xeon).", "r²SCAN response to a field in VASP, 4 runs (100 to 102 atoms): 664 to 2,480 s each on 16 vCPUs (AMD EPYC, Intel Xeon).", "r²SCAN+rVV10 force constants in VASP, 4 runs (100 to 102 atoms): 351 to 1,904 s each on 16 vCPUs (AMD EPYC, Intel Xeon).", "r²SCAN+rVV10 elastic constants in VASP, 6 runs (100 to 102 atoms): 884 to 1,880 s each on 16 vCPUs (AMD EPYC).", "HSE06 levels in VASP, 4 runs (100 to 102 atoms): 146 to 234 s each on 16 vCPUs (AMD EPYC, Intel Xeon).", "r²SCAN optical spectrum in VASP, 4 runs (100 to 102 atoms): 593 to 874 s each on 16 vCPUs (AMD EPYC)."]}